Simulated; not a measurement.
{"formula": "CdZn4O5", "space_group": "I-4m2", "property": "Seebeck coefficient against doping and temperature", "of": {"carriers": "holes"}, "method": {"name": "Boltzmann equation at a constant relaxation time, on HSE06's bands with spin–orbit coupling, as our own script fitted them to its levels and r²SCAN's", "program": "The DFT code and BoltzTraP2 26.3.1", "known_error": "In our tests on 16 doped crystals with gaps under 1 eV in r²SCAN, it missed 66 measured coefficients by 20 μV/K in the median, and nine in ten by under 70. Our checks add no k-points between the lines that a note describes, so a value can occasionally be off by several times what they show, above all where many bands cross near an edge, as in a supercell."}, "notes": ["Each mass is that of one parabolic band with as many holes and the same conductivity or Seebeck coefficient.", "The values without an axis are for grains of all orientations side by side.", "While one sign of carrier conducts, the coefficient depends on how the relaxation time changes with energy, and not on its length. The second set of values has scattering in proportion to the density of states, which in doped crystals missed measurements by more, nearly always falling short, and sometimes had the wrong sign.", "Doping only moves the Fermi level in the static crystal's bands, which is crude at 10²¹ per cm³. Phonon drag and polarons are left out, and whether the crystal can be so doped or so heated isn't calculated.", "The remaining notes are on the crystal's structure and ground state.", "The gap of an oxide of Zn, Cd, In or tetravalent Sn in r²SCAN is often half the real one."], "caution": "Some of these results are doubtful; see the notes after them.", "values": {"net_doping_per_cm3": [1e+18, 1e+19, 1e+20, 1e+21], "seebeck_coefficient_microvolt_per_K": {"300 K": [664, 467, 277, 110], "600 K": [758, 559, 362, 174], "900 K": [808, 610, 412, 220]}, "seebeck_coefficient_with_scattering_by_density_of_states_microvolt_per_K": {"300 K": [564, 368, 190, 93], "600 K": [701, 503, 310, 143], "900 K": [760, 563, 366, 180]}, "seebeck_coefficient_by_axis_microvolt_per_K": {"a": {"300 K": [667, 469, 280, 118], "600 K": [764, 566, 369, 180], "900 K": [813, 615, 417, 224]}, "c": {"300 K": [660, 462, 269, 90], "600 K": [739, 541, 344, 155], "900 K": [792, 594, 396, 207]}}, "conductivity_over_relaxation_time_1e18_per_ohm_m_s": {"300 K": [0.015, 0.15, 1.5, 13], "600 K": [0.013, 0.13, 1.3, 12], "900 K": [0.012, 0.12, 1.2, 12]}, "conductivity_over_relaxation_time_by_axis_1e18_per_ohm_m_s": {"a": {"300 K": [0.016, 0.16, 1.5, 14], "600 K": [0.014, 0.14, 1.4, 14], "900 K": [0.014, 0.14, 1.4, 14]}, "c": {"300 K": [0.014, 0.14, 1.4, 11], "600 K": [0.011, 0.11, 1.1, 9.5], "900 K": [0.0095, 0.095, 0.94, 8.8]}}, "fermi_level_below_the_valence_band_top_eV": {"300 K": [-0.12, -0.06, 0.0, 0.09], "600 K": [-0.32, -0.2, -0.08, 0.07], "900 K": [-0.53, -0.35, -0.17, 0.03]}, "conductivity_mass_in_electron_masses": {"300 K": [1.9, 1.9, 1.9, 2.2], "600 K": [2.1, 2.2, 2.2, 2.3], "900 K": [2.3, 2.3, 2.3, 2.3]}, "seebeck_mass_in_electron_masses": {"300 K": [3.8, 3.8, 3.9, 4.0], "600 K": [3.9, 3.9, 3.9, 3.8], "900 K": [3.8, 3.8, 3.8, 3.8]}, "highest_power_factor_over_relaxation_time_1e10_W_per_m_K2_s": {"300 K": 17, "600 K": 37, "900 K": 58}, "doping_at_that_power_factor_per_cm3": {"300 K": 6e+20, "600 K": 1e+21, "900 K": 1e+21}, "seebeck_coefficient_at_that_power_factor_microvolt_per_K": {"300 K": 150, "600 K": 174, "900 K": 220}, "gap_of_these_bands_eV": 1.88}, "structure": {"cell": {"a": 3.276, "c": 23.46}, "sites": [["Cd", "2a", 0, 0, 0], ["Zn", "4e", 0, 0, 0.2028], ["Zn", "4e", 0, 0, 0.3914], ["O", "2c", 0, 0.5, 0.25], ["O", "4f", 0, 0.5, 0.0615], ["O", "4f", 0, 0.5, 0.6557]], "relaxed_in": "r²SCAN", "starting_structure": "a calculated one, made by putting other elements into a structure from the Materials Project or the Crystallography Open Database and relaxing it with the learned potential PET-OMat"}, "ground_state": {"method": "r²SCAN", "program": "dft", "energy_above_hull_meV_per_atom": 38, "magnetic_order": "none"}, "notes_on_the_results": {"notes": ["The bands are r²SCAN's, corrected by a fit to HSE06's own levels at 52 k-points. Near the edges the fit misses a point that is left out of it by about 5 meV, on average.", "The bands have a gap of 1.88 eV, against a gap of 0.70 eV in r²SCAN with spin–orbit coupling.", "Within 0.3 eV of their top, the valence bands have maxima at Γ (one valley, shared by 2 bands), at Γ (one valley, 0.07 eV lower), at a point near k = (0.06, 0.04, 1) (one valley, with one spin, 0.20 eV lower), at a point near k = (0.06, 0.02, 0.99) (one valley, with one spin, 0.22 eV lower) and further off at other points. Here k is in the reciprocal axes of the conventional cell. Valleys with a barrier of under 15 meV between them count as one. Where the coupling parts the spins, a valley that is named for a point may lie beside it. Where two bands cross, the interpolation can make the crossing look like a valley.", "The sums count the calculated bands' states within 1.2 eV of the band edges, with BoltzTraP2's limit on the Fermi function's argument (fd._FD_XMAX) set to 60. For the second set, our script finds the mean squared velocity at each energy in bins of 0.005 meV, on up to eight randomly shifted k-meshes.", "BoltzTraP2 interpolated the bands from 384 k-points that symmetry leaves distinct, and misses further points near the edges by about 2 meV. The crystal's lattice planes lie up to 11.7 Å apart, so each k-point near a band edge was put on a line of 16 across the zone, at right angles to those planes. As a check, the sums were repeated with lines of half as many, and with a Fourier series that is smoother from one line to the next, each time with other random shifts. That changes the given tables of Seebeck coefficients and conductivities by 2% or less, with a coefficient's size taken as at least 86 μV/K and at most 500.", "The highest power factor is sought among the dopings of 10¹⁷ to 10²¹ per cm³ that give the coefficient the carriers' own sign, and leave the Fermi level within 0.5 eV of the gap. At 600 and 900 K it is still rising at one of those limits."]}, "run_times": {"this_property": ["r²SCAN+SOC single point with band energies, 8 runs (10 atoms, 243 k-points): from 11 s (bands at 6 k-points) to 72 s (bands at 144 k-points) on 16 vCPUs, summing to 3.9 min.", "Gaussian-process model of a hybrid's correction to the bands, 3 runs: 1 to 2 s each on 4 vCPUs (AMD EPYC), summing to 4 s.", "HSE06+SOC single point with band energies, 2 runs (10 atoms, 25 k-points, light settings): 79 s (bands at 20 k-points) and 3.0 min (bands at 26 k-points) on 16 vCPUs (AMD EPYC).", "BoltzTraP2, band interpolation and Boltzmann transport, 3 runs (10 atoms, 18 bands): from 18 s (216 irreducible k-points) to 24 s (384 irreducible k-points) on 4 vCPUs (AMD EPYC), summing to 64 s.", "BoltzTraP2, band interpolation and search for valleys (10 atoms, 18 bands, 102 irreducible k-points): 6 s on 4 vCPUs (AMD EPYC).", "Together these used 2.3 vCPU-hours."]}}